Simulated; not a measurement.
{"formula": "MnZrTe3", "space_group": "P2_1/m", "property": "lattice thermal conductivity", "of": {"temperature_K": 300}, "method": {"name": "the phonons' Boltzmann equation with three-phonon, four-phonon and isotope scattering but none by spins, and wave-like tunnelling between branches, on forces from r²SCAN+rVV10", "program": "The DFT code, phono3py 4.13 and FourPhonon 1.3, with our own scripts for the force constants", "known_error": "In our test of r²SCAN near 300 K on 44 crystals that are bonded in three dimensions, it lay typically 13% above single crystals' measured values and 50% above polycrystals', and one in ten was off by a factor of 2. None of those was a metal or a magnet, or held hydrogen."}, "notes": ["The crystal is taken as perfectly ordered, and any mixing of its elements on one kind of site, as in a solid solution, would usually lower the conductivity, and greatly if their masses differ widely.", "The conductivity is a mean over directions, for the perfect lattice as it is at 0 K, whether or not that survives to this temperature.", "The force constants were fitted to the forces in 70 randomly displaced supercells, without the long-range forces of Born charges, for which the crystal's gap in r²SCAN+rVV10 is too narrow.", "The forces are those of the antiferromagnetic state that was calculated, at 0 K. Heat that the spins carry is left out, and so is their scattering of phonons. That scattering would lower the lattice's part, above all where the spins are disordered. In our test at 300 K, MnF₂, MnO and MnTe, and NiO and Fe₂O₃ with a U, came out at 0.7 to 1.4 times their measured conductivities, but Cr₂O₃ at 3.4 times.", "The strongest bonds set the cubic forces' share, which says little of a loosely held atom.", "The carriers' medians are weighted by the heat that each mode carries, and that of the free path needn't be the product of the other two. These medians follow whichever modes still carry the heat, so more scattering can raise them.", "The carriers' speed along a direction is only its part that way, and the figures that name no direction are of the mean.", "Branches are counted from the lowest at each wavevector.", "The phonons' mesh has 833 wavevectors, and a listed mode's share of the heat is that of all its equivalent wavevectors together. The modes nearest Γ also stand for the longer waves that the mesh misses, so their shares, and those of the lowest frequencies, depend on the mesh.", "Tunnelling between branches is in the conductivity, and is left out of the shares of the heat and of the medians.", "An element's sites are numbered in the order in which the structure lists them.", "The heat capacity and the diffusivity too are the vibrations' alone.", "Wavevectors q are in the reciprocal axes of the conventional cell.", "The values leave out spin–orbit coupling.", "The remaining notes are on the crystal's structure and ground state.", "The ground state's band edges weren't searched for again with spin–orbit coupling, so its gap with that may be too wide. The ground state's two gaps alone don't show whether spin–orbit coupling has inverted the bands.", "r²SCAN+rVV10 can choose the wrong magnetic order, or give one to a crystal that really has none."], "caution": "The crystal's structure or ground state is in some doubt; see the notes after the results.", "structure": {"cell": {"a": 8.147, "b": 4.012, "c": 8.221, "beta": 96.16}, "sites": [["Mn", "2e", 0.1325, 0.25, 0.1629], ["Zr", "2e", 0.6196, 0.25, 0.2661], ["Te", "2e", 0.1133, 0.25, 0.8137], ["Te", "2e", 0.3201, 0.25, 0.4683], ["Te", "2e", 0.6234, 0.25, 0.8926]], "relaxed_in": "r²SCAN+rVV10", "starting_structure": "a calculated one from the Alexandria database"}, "values": {"conductivity_W_per_m_K": 1.8, "conductivity_by_axis_W_per_m_K": {"a": 1.2, "b": 2.2, "c": 2.0}, "principal_conductivities_W_per_m_K": [1.1, 2.1, 2.2], "isotopically_pure_conductivity_W_per_m_K": 1.8, "conductivity_in_100_nm_grains_W_per_m_K": 1.3, "conductivity_by_axis_within_one_100_nm_grain_W_per_m_K": {"a": 0.86, "b": 1.7, "c": 1.5}, "frequency_below_which_heat_is_carried_in_100_nm_grains_cm-1": {"50%": 47, "90%": 118}, "percent_of_heat_by_the_lowest_three_branches_in_100_nm_grains": 61, "lattice_thermal_diffusivity_mm2_per_s": 1.2, "isochoric_heat_capacity_MJ_per_m3_K": 1.5, "heat_carriers": {"median_free_path_nm": 22, "median_speed_km_per_s": 1.9, "median_lifetime_ps": 10, "percent_of_heat_capacity_that_carries_half_the_heat": 0.94}, "heat_carriers_along_the_best_direction": {"median_speed_km_per_s": 1.3, "median_lifetime_ps": 7.4, "percent_of_heat_capacity_that_carries_half_the_heat": 0.91}, "heat_carriers_along_the_worst_direction": {"median_speed_km_per_s": 1.0, "median_lifetime_ps": 12, "percent_of_heat_capacity_that_carries_half_the_heat": 0.31}, "frequency_below_which_heat_is_carried_cm-1": {"50%": 35, "90%": 108}, "percent_of_heat_by_frequency_cm-1": {"0 to 20": 22, "20 to 40": 34, "40 to 60": 15, "60 to 80": 9, "80 to 100": 8, "100 to 120": 6, "120 to 140": 4, "over 140": 3}, "percent_of_heat_by_branch": {"1": 23, "2": 24, "3": 25, "4": 4, "5": 3, "6": 2, "7 to 30": 21}, "modes_that_carry_the_most_heat": [{"branch": 3, "at": "q = (0, 0, 1/7)", "equivalent_wavevectors": 2, "frequency_cm-1": 25, "speed_km_per_s": 4.4, "lifetime_ps": 39, "percent_of_heat": 3.4}, {"branch": 3, "at": "q = (0, 1/17, 1/7)", "equivalent_wavevectors": 4, "frequency_cm-1": 31, "speed_km_per_s": 4.0, "lifetime_ps": 26, "percent_of_heat": 3.1}, {"branch": 2, "at": "q = (1/7, 1/17, 0)", "equivalent_wavevectors": 4, "frequency_cm-1": 16, "speed_km_per_s": 2.0, "lifetime_ps": 97, "percent_of_heat": 2.7}, {"branch": 1, "at": "q = (1/7, 1/17, 0)", "equivalent_wavevectors": 4, "frequency_cm-1": 14, "speed_km_per_s": 2.1, "lifetime_ps": 85, "percent_of_heat": 2.7}, {"branch": 3, "at": "q = (0, 1/17, 0)", "equivalent_wavevectors": 2, "frequency_cm-1": 19, "speed_km_per_s": 3.9, "lifetime_ps": 47, "percent_of_heat": 2.6}, {"branch": 2, "at": "q = (0, 0, 1/7)", "equivalent_wavevectors": 2, "frequency_cm-1": 14, "speed_km_per_s": 2.3, "lifetime_ps": 100, "percent_of_heat": 2.4}, {"branch": 3, "at": "q = (1/7, 0, 0)", "equivalent_wavevectors": 2, "frequency_cm-1": 21, "speed_km_per_s": 3.6, "lifetime_ps": 31, "percent_of_heat": 1.8}, {"branch": 1, "at": "q = (1/7, 0, 0)", "equivalent_wavevectors": 2, "frequency_cm-1": 8, "speed_km_per_s": 1.5, "lifetime_ps": 160, "percent_of_heat": 1.8}], "heat_capacity_weighted_anharmonic_linewidth_percent_of_frequency": 2.3, "cubic_forces_at_classical_thermal_displacements_percent_of_harmonic": 18, "four_phonon_percent_of_heat_carrying_phonons_scattering": 6, "tunnelling_percent_of_conductivity": 9}, "ground_state": {"method": "r²SCAN+rVV10", "program": "dft", "energy_above_hull_meV_per_atom": 86, "magnetic_order": "antiferromagnetic"}, "notes_on_the_results": {"notes": ["The direction of the lowest principal value lies 14° from the normal to b and c.", "The conductivity would be 7% higher without four-phonon scattering, and 1% lower in the relaxation-time approximation.", "Our own correction for the longest sound waves, which phono3py's mesh samples poorly, gives 12% of the conductivity.", "The grains' walls are taken to scatter every phonon. The conductivity in grains includes 0.16 W/(m K) of tunnelling, which was calculated again with the walls' scattering added to the modes' widths. The values by axis within one grain include tunnelling.", "Tunnelling isn't calculated again for the mean values without four-phonon scattering and with one isotope of each element, but is held at 0.16 W/(m K).", "By the fitted force constants, the lowest optical mode at Γ is 56 cm⁻¹, moving the atoms mostly along c, with 75% of its kinetic energy on Te (62% on Te1) and 22% on Mn; and the lowest mode of the waves that double the cell, at q = (1/2, 0, 0), is 18 cm⁻¹, moving the atoms mostly along c, with 73% of its kinetic energy on Te (27% on Te1 and 24% on Te3), 15% on Zr and 12% on Mn. Under 40 cm⁻¹ the fit can be off by tens of cm⁻¹, and can hide a weak instability. A mode can be low because its atoms are heavy, so these shares needn't show which atom is held most loosely.", "A separate calculation of its harmonic spectrum, by frozen waves, found no imaginary mode at its own wavevectors.", "The remaining notes are on the crystal's structure and ground state.", "Calculated moments can open a gap as narrow as this crystal's in one that is really a metal, as r²SCAN's do in TaSe₂, though a real gap may also be wider."]}, "run_times": {"this_property": ["Drawing of randomly displaced supercells: 1 s on 4 vCPUs (AMD EPYC).", "r²SCAN+rVV10 single point, 74 runs (spin-polarised): from 72 s (60 atoms, 12 k-points) to 7.3 min (100 atoms, 24 k-points) on 16 vCPUs, summing to 3.7 h.", "phono3py and FourPhonon, phonon Boltzmann transport with three-phonon scattering and randomly sampled four-phonon processes, after a fit of force constants to given forces (10 atoms, 833 three-phonon q-points): 4.8 min on 16 vCPUs (Intel Xeon).", "Together these used 60 vCPU-hours."]}}